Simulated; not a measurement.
{"material": "amorphous SiO₂/largely crystalline HfO₂ with an oxide layer of 75% Tb and 25% Ti", "family": "dipole layers between amorphous silica and largely crystalline hafnia", "design": {"dopant": "Ti", "codopant": "Tb", "share": 75}, "added_cations_1e14_per_cm2": {"Tb": 5.44, "Ti": 1.81}, "method": "Learned potentials made this structure. NEP89 quenched the two films, and PET-MAD relaxed them, and then, with every mass set to 25 u, melted the middle of the stack at 5000 K, held it at 3200 K for 4.5 ps, cooled it to 1400 K in 9 ps and then to 100 K, and relaxed it. r²SCAN in our DFT code at 500 eV (PAW, Γ point, dipole correction) then relaxed it for up to 12 steps, towards 0.12 eV/Å. Atoms tagged 0 stayed where the potentials put them, and those tagged 2 moved as one body. The undoped stacks' and crystalline oxides' values were calculated beforehand in our DFT code, with the same PAW files. A threshold shift is the vacuum step of a blank, which is the same stack with a layer of HfO₂, less this stack's. The learned potential is poor for open 4f shells, so it melted Y in place of Tb, and only the DFT relaxation tells the two apart. There Tb is trivalent, with its 4f electrons held in the core, so their levels are left out of the gap.", "check_against_measurements": "This method missed its check: for six elements, differences between mean shifts were 0.32 V off, where 0.25 was allowed and predicting no change gives 0.44. That supports a large change's direction, and not its size. The other quantities are unchecked. No measured shift was compared for Tb. Measured with Ti alone, in other stacks: about +0.25 V for 1 nm of its oxide (Maeng et al., Applied Physics Letters 96, 082905, 2010).", "limits": "There is no silicon channel, gate metal or fixed charge, and the layer was put at the interface by hand. The potentials have no explicit long-range electrostatics. PET-MAD's energies favour large dipoles more than r²SCAN's do, so it probably exaggerates differences between layers. The slab's free faces can set its gap. The melt's height is fixed by an assumed volume for each oxide, which the added thickness mostly repeats.", "note": "This is one small glass. Its step scatters from glass to glass by 0.6 to 1.2 V, depending on the layer, so only the mean of many is a prediction. A state's shares are as our DFT code divides it among the atoms, and another division would give other shares.", "caution": "Some of these results are doubtful; see the notes after them.", "zero_of_the_shifts": "The blank only adds HfO₂ to HfO₂, which should shift nothing, yet its vacuum step lies 0.26 ± 0.05 V from that of the stack with no layer, for an unknown cause. So the zero of these shifts is unsure by about that much, and those from the blank were mostly more negative than the measured ones. This layer's mean shift is negative from the blank and positive from the stack with no layer, so the calculation doesn't show which way it moves a threshold.", "threshold_shift_of_all_cells_V": {"mean": -0.257, "standard_error": 0.068, "cells": 128, "mean_from_the_stack_with_no_layer": 0.008}, "r2SCAN": {"vacuum_step_hafnia_less_silica_eV": -0.73, "slab_gap_eV": 3.309, "highest_filled_state_shares": {"O": 0.95, "Si": 0.0, "Hf": 0.03, "Tb": 0.01, "Ti": 0.01}, "lowest_empty_state_shares": {"O": 0.18, "Si": 0.02, "Hf": 0.0, "Tb": 0.0, "Ti": 0.79}, "threshold_shift_V": -0.659, "largest_force_left_eV_per_angstrom": 0.689, "dopants": {"Tb": {"effective_coordination_number": 5.64, "oxygen_bond_angstrom": 2.276, "share_of_its_oxygens_on_Si": 0.36, "share_of_its_oxygens_on_Hf": 0.64}, "Ti": {"effective_coordination_number": 4.8, "oxygen_bond_angstrom": 1.912, "share_of_its_oxygens_on_Si": 0.45, "share_of_its_oxygens_on_Hf": 0.45}}, "Si_O_Si_bridges": 42, "oxygens_on_one_Si": 12, "O_O_bonds": 0}, "structure_from_the_learned_potentials": {"cell_angstrom": [10.5, 10.5, 29.0], "elements": "O O O Si O O Si Si O O O O O O Si O O Si Si O O O Si O O Si Si Si Si O O O Si Si O O O O O O O O O Si O Si O O O O O O Si Si Si O Si O Si O Si O O Si O Si Si O O O O O O O Hf O O O Hf O O O Hf O O O O Hf Hf Hf O Hf Hf Hf O Hf Hf O Hf O Hf Hf O O O Hf Hf O O O O O Hf O O O Hf O O O Hf Hf O Hf O Hf Hf O O O O O O O O O Hf O O O O O O O O Tb Ti O O O O Tb O O O Tb O Tb O O Ti O Tb O Tb", "tags": "001010111011001110000110000011110101011110001100110011000111111100001100212122211211121222112121112111212212211112122212222121111112221122221212111111111111111111111", "positions_angstrom": [[1.993, 1.491, 8.767], [4.124, 2.274, 7.37], [4.82, 7.996, 12.461], [9.264, 4.665, 5.846], [2.277, 8.317, 12.263], [5.684, 2.677, 5.339], [4.788, 9.905, 9.399], [3.784, 3.962, 11.064], [8.285, 0.534, 10.446], [8.797, 4.752, 7.4], [8.662, 8.65, 9.74], [0.904, 5.667, 9.487], [2.145, 7.383, 7.83], [10.11, 0.345, 8.522], [6.588, 5.286, 10.618], [9.358, 8.947, 15.279], [3.615, 3.575, 9.524], [0.971, 0.713, 7.759], [4.201, 2.12, 5.764], [4.209, 0.537, 5.402], [8.827, 8.846, 5.855], [3.992, 2.628, 11.962], [8.727, 10.191, 9.137], [0.707, 1.694, 6.477], [6.186, 9.282, 5.835], [2.077, 8.446, 6.597], [9.853, 7.606, 6.165], [4.667, 9.713, 6.223], [4.709, 1.181, 11.68], [6.894, 6.844, 10.659], [7.721, 4.596, 11.565], [6.692, 4.713, 9.099], [0.854, 7.152, 8.795], [8.878, 3.474, 11.19], [7.365, 2.613, 7.469], [5.134, 4.892, 11.312], [4.688, 10.034, 7.811], [3.636, 9.028, 10.15], [0.494, 6.394, 11.978], [0.797, 8.174, 10.083], [3.933, 10.429, 12.394], [10.065, 7.369, 7.791], [2.804, 2.816, 5.191], [7.881, 3.848, 8.387], [4.712, 0.894, 10.068], [7.114, 3.149, 16.338], [1.689, 9.894, 7.202], [1.978, 3.761, 7.468], [10.415, 3.982, 11.36], [5.231, 6.619, 15.03], [3.549, 8.567, 5.922], [7.71, 10.076, 7.859], [3.7, 8.884, 11.781], [0.953, 5.168, 11.047], [2.926, 2.761, 8.337], [8.186, 3.61, 5.172], [1.425, 3.113, 6.083], [6.137, 9.158, 9.791], [10.257, 9.578, 14.083], [6.811, 1.553, 16.576], [7.298, 8.403, 10.606], [8.698, 2.344, 12.294], [7.462, 9.088, 12.058], [0.816, 7.955, 11.71], [9.304, 6.249, 5.429], [7.235, 2.443, 5.847], [7.643, 9.903, 6.248], [7.726, 0.898, 5.556], [8.73, 3.202, 9.599], [2.459, 4.759, 11.493], [0.268, 4.088, 5.512], [0.856, 7.983, 5.614], [8.331, 4.877, 23.775], [6.65, 6.978, 18.598], [1.787, 3.125, 23.399], [6.216, 1.32, 12.194], [8.329, 1.378, 23.771], [0.315, 10.126, 22.014], [9.702, 8.375, 22.3], [1.756, 4.787, 19.504], [4.103, 6.609, 17.926], [0.313, 3.127, 22.012], [2.698, 10.166, 19.66], [6.333, 9.728, 19.163], [4.154, 4.988, 20.18], [3.038, 10.132, 21.816], [1.181, 10.036, 14.688], [1.787, 10.126, 23.401], [1.788, 6.624, 23.395], [7.038, 6.625, 23.403], [9.528, 1.355, 20.101], [2.923, 3.068, 19.738], [4.454, 8.377, 22.297], [0.103, 8.355, 18.515], [3.082, 8.378, 23.767], [7.964, 10.302, 15.918], [8.2, 6.436, 19.739], [4.117, 8.331, 20.013], [7.034, 3.125, 23.4], [3.527, 8.683, 15.643], [8.4, 3.209, 19.63], [2.552, 10.452, 16.068], [0.639, 1.376, 23.827], [9.436, 1.28, 16.2], [3.082, 4.875, 23.765], [9.701, 1.376, 22.3], [0.074, 1.251, 17.912], [5.89, 8.379, 23.828], [5.563, 3.124, 22.009], [9.508, 6.597, 18.132], [9.203, 8.37, 20.123], [3.861, 10.115, 17.965], [8.09, 10.353, 19.773], [3.04, 6.627, 21.811], [7.586, 3.741, 17.786], [5.566, 6.627, 22.013], [4.449, 1.375, 22.3], [0.64, 4.878, 23.825], [1.673, 1.45, 19.473], [8.289, 10.126, 21.816], [7.037, 10.126, 23.399], [9.699, 4.876, 22.3], [8.332, 8.376, 23.773], [5.326, 8.399, 18.084], [0.641, 8.373, 23.826], [2.858, 6.67, 19.633], [0.412, 5.033, 18.074], [1.265, 2.941, 14.222], [7.011, 10.373, 14.227], [5.725, 3.999, 16.21], [7.066, 4.77, 20.007], [8.288, 6.626, 21.817], [0.316, 6.625, 22.006], [5.889, 4.876, 23.824], [7.083, 1.644, 19.567], [1.275, 9.91, 17.823], [4.452, 4.875, 22.295], [5.888, 1.375, 23.826], [3.035, 3.121, 21.812], [3.08, 1.377, 23.775], [9.597, 4.928, 20.153], [8.285, 3.129, 21.815], [4.202, 3.101, 18.269], [5.568, 10.127, 22.007], [3.5, 4.529, 14.758], [5.53, 4.74, 14.205], [7.823, 0.419, 12.306], [1.578, 1.792, 16.761], [3.587, 1.478, 15.37], [6.382, 9.132, 16.54], [1.591, 4.612, 16.542], [9.715, 2.424, 14.306], [10.052, 3.192, 18.261], [1.508, 8.429, 19.977], [9.427, 0.387, 13.541], [3.131, 6.431, 15.926], [4.115, 1.272, 20.202], [5.424, 8.74, 14.399], [7.916, 3.546, 14.997], [1.522, 6.93, 17.931], [2.453, 3.071, 15.46], [10.319, 8.732, 12.69], [5.589, 4.896, 18.385], [9.175, 9.994, 18.085], [5.371, 1.238, 18.261]]}, "structure_after_r2SCAN": {"cell_angstrom": [10.5, 10.5, 29.0], "elements": "O O O Si O O Si Si O O O O O O Si O O Si Si O O O Si O O Si Si Si Si O O O Si Si O O O O O O O O O Si O Si O O O O O O Si Si Si O Si O Si O Si O O Si O Si Si O O O O O O O Hf O O O Hf O O O Hf O O O O Hf Hf Hf O Hf Hf Hf O Hf Hf O Hf O Hf Hf O O O Hf Hf O O O O O Hf O O O Hf O O O Hf Hf O Hf O Hf Hf O O O O O O O O O Hf O O O O O O O O Tb Ti O O O O Tb O O O Tb O Tb O O Ti O Tb O Tb", "tags": "001010111011001110000110000011110101011110001100110011000111111100001100212122211211121222112121112111212212211112122212222121111112221122221212111111111111111111111", "positions_angstrom": [[1.993, 1.491, 8.767], [4.124, 2.274, 7.37], [4.833, 7.808, 12.636], [9.264, 4.665, 5.846], [2.372, 8.382, 12.283], [5.684, 2.677, 5.339], [4.759, 9.914, 9.395], [3.768, 3.984, 11.041], [8.41, 0.612, 10.392], [8.797, 4.752, 7.4], [8.633, 8.679, 9.797], [0.849, 5.703, 9.533], [2.145, 7.383, 7.83], [10.11, 0.345, 8.522], [6.529, 5.435, 10.49], [9.875, 9.521, 15.301], [3.615, 3.617, 9.494], [0.971, 0.713, 7.759], [4.201, 2.12, 5.764], [4.209, 0.537, 5.402], [8.827, 8.846, 5.855], [3.885, 2.614, 11.896], [8.739, 10.194, 9.125], [0.707, 1.694, 6.477], [6.186, 9.282, 5.835], [2.077, 8.446, 6.597], [9.853, 7.606, 6.165], [4.667, 9.713, 6.223], [4.689, 1.233, 11.546], [6.647, 7.026, 10.567], [7.763, 4.925, 11.42], [6.685, 4.763, 9.026], [0.854, 7.152, 8.795], [8.847, 3.735, 11.151], [7.365, 2.613, 7.469], [5.13, 4.932, 11.23], [4.688, 10.034, 7.811], [3.814, 8.832, 10.19], [0.554, 6.555, 12.021], [0.861, 8.228, 10.057], [4.27, 10.335, 12.384], [10.065, 7.369, 7.791], [2.804, 2.816, 5.191], [7.881, 3.848, 8.387], [4.364, 0.88, 9.984], [7.548, 3.915, 15.725], [1.689, 9.894, 7.202], [1.978, 3.761, 7.468], [10.395, 4.146, 11.496], [5.548, 7.39, 15.279], [3.549, 8.567, 5.922], [7.71, 10.076, 7.859], [3.853, 8.785, 11.821], [0.974, 5.297, 11.106], [2.926, 2.761, 8.337], [8.186, 3.61, 5.172], [1.425, 3.113, 6.083], [6.209, 9.487, 9.886], [10.604, 10.038, 13.932], [7.298, 2.309, 16.058], [7.257, 8.547, 10.68], [8.58, 2.602, 12.216], [7.393, 9.179, 12.156], [0.897, 8.102, 11.692], [9.304, 6.249, 5.429], [7.235, 2.443, 5.847], [7.643, 9.903, 6.248], [7.726, 0.898, 5.556], [8.782, 3.315, 9.602], [2.492, 4.872, 11.439], [0.268, 4.088, 5.512], [0.856, 7.983, 5.614], [8.49, 5.796, 23.21], [6.717, 7.908, 18.115], [1.946, 4.043, 22.834], [6.246, 1.505, 11.715], [8.488, 2.296, 23.205], [0.475, 11.044, 21.448], [9.861, 9.293, 21.735], [1.885, 5.69, 18.978], [4.161, 7.494, 17.498], [0.473, 4.045, 21.446], [2.862, 11.05, 19.159], [6.417, 10.677, 18.539], [4.32, 5.847, 19.609], [3.198, 11.051, 21.25], [1.579, 10.599, 14.272], [1.947, 11.044, 22.836], [1.947, 7.542, 22.829], [7.198, 7.544, 22.837], [9.664, 2.243, 19.544], [3.155, 4.014, 19.164], [4.613, 9.296, 21.732], [0.193, 9.234, 17.914], [3.241, 9.296, 23.202], [8.4, 11.052, 15.563], [8.29, 7.355, 19.183], [4.237, 9.265, 19.473], [7.194, 4.043, 22.834], [3.956, 9.538, 15.478], [8.512, 4.121, 19.066], [2.828, 11.322, 15.722], [0.798, 2.295, 23.262], [9.896, 1.968, 15.747], [3.241, 5.793, 23.2], [9.861, 2.294, 21.734], [0.292, 2.134, 17.57], [6.05, 9.298, 23.262], [5.723, 4.043, 21.444], [9.598, 7.47, 17.598], [9.333, 9.273, 19.561], [4.021, 11.082, 17.482], [8.136, 11.259, 19.232], [3.199, 7.546, 21.246], [7.743, 4.617, 17.205], [5.725, 7.546, 21.448], [4.608, 2.293, 21.734], [0.8, 5.797, 23.26], [1.85, 2.363, 19.032], [8.449, 11.044, 21.251], [7.196, 11.044, 22.834], [9.859, 5.794, 21.735], [8.491, 9.294, 23.208], [5.403, 9.282, 17.464], [0.8, 9.291, 23.26], [2.959, 7.562, 19.129], [0.505, 5.909, 17.578], [1.75, 3.592, 13.812], [7.203, 11.052, 13.923], [6.091, 4.561, 15.395], [7.178, 5.668, 19.364], [8.447, 7.544, 21.252], [0.475, 7.543, 21.44], [6.049, 5.794, 23.259], [7.206, 2.565, 19.002], [1.454, 10.8, 17.363], [4.612, 5.794, 21.73], [6.047, 2.293, 23.26], [3.194, 4.04, 21.247], [3.24, 2.296, 23.21], [9.724, 5.836, 19.591], [8.445, 4.048, 21.25], [4.308, 4.082, 17.562], [5.727, 11.045, 21.441], [3.672, 5.478, 14.407], [5.59, 5.904, 13.749], [7.887, 0.781, 12.198], [1.858, 2.649, 16.38], [3.965, 2.305, 15.119], [6.768, 9.893, 16.108], [1.735, 5.431, 16.092], [10.198, 2.969, 13.866], [10.191, 4.062, 17.722], [1.622, 9.291, 19.406], [9.626, 0.749, 13.42], [3.121, 7.314, 15.576], [4.319, 2.253, 19.612], [5.786, 9.351, 14.142], [8.67, 4.282, 14.631], [1.616, 7.804, 17.341], [2.781, 3.898, 15.164], [10.494, 9.026, 12.631], [5.778, 5.843, 17.601], [9.286, 10.903, 17.596], [5.546, 2.216, 17.556]]}, "notes_on_the_results": {"known_limit": "Where our DFT code holds a lanthanide's 4f shell in the core, it uses pslibrary's PAW files with an added f projector. That projector was set by agreement with VASP, so a repeat in VASP isn't wholly independent. "}, "run_times": ["melt and quench of 2 cells with the learned potential PET-MAD, 64 runs (165 atoms): 2,053 to 5,616 s each on 4 vCPUs (AMD EPYC, Intel Xeon).", "r²SCAN relaxation in our DFT code, 128 runs (165 atoms): 130 to 933 s each on 16 vCPUs (AMD EPYC, Intel Xeon).", "HSE06 single point in our DFT code, 4 runs (165 atoms): 661 to 766 s each on 16 vCPUs (AMD EPYC)."]}